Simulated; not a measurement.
{"step": "Hhfac* → hfac* + H*", "abbreviations": {"Hhfac": "hexafluoroacetylacetone (enol), C5H2O2F6", "hfac": "hexafluoroacetylacetonate, C5HO2F6"}, "face": "θ-CuAl₂(101)", "about": "Part of a network of reactions for the thermal atomic layer deposition of CuAl2 on itself. The slab was cut from the crystal at rev-vdW-DF2's lattice (a = 6.044, c = 4.870 Å), and is 6.3 Å thick, with its lowest 42% of atoms held and Al and Cu outermost. In rev-vdW-DF2 its surface energy is 20% above that of the lowest face that was tried, (001), at chemical potentials midway between those of the film's equilibria with its two neighbouring solids. In rev-vdW-DF2's tests of this slab with Cl, CO and an adatom, a finer k-mesh than the energies' moved an energy of adsorption by up to 0.03 eV (2.5%), a wider cell (where the site was the same) by 0.01 eV (1.1%), and more held layers by 0.11 eV (10.4%), where the percentages are of those energies' mean size. By rev-vdW-DF2's static energies this ending would take up more Al even at the film's Al-poor limit, so a lone fragment here binds to a face that would probably be partly covered. The film is taken to be this form of the crystal, though it may grow in another, or be amorphous.", "method": "Plane-wave PAW DFT in our DFT code. rev-vdW-DF2 made the structures and vibrations, from starts that learned potentials proposed, and r²SCAN+rVV10, optB88-vdW and RPBE are single points on those structures. optB88-vdW is close kin to rev-vdW-DF2, so their agreement shows little, and RPBE has no dispersion, so it binds large fragments too weakly. A star marks what is adsorbed. Each fragment is alone in its cell on a clean face, where a film that grows is crowded and rough. Energies are electronic, with no zero-point energy unless they say so. The slab is Al64Cu32, with its lowest 40 atoms held, in a cell of 1.88 nm² by 22.5 Å, with a dipole correction. Its k-mesh is 2×2 shifted for structures and 2×2 shifted for energies, which are extrapolated from a Gaussian smearing of 0.2 eV. Each energy had a search for lower electronic states. rev-vdW-DF2's also tested for a magnet, and the other methods have spin only where it found one. Wavenumbers are with the slab held still, so by the reduced mass the stretch of a bond to one of its atoms is too low, by up to about half where that atom is much the lighter. Reactants and products are each at their lowest found, and apart, from runs that aren't among those timed here. Free molecules and solids were relaxed in rev-vdW-DF2 too, in cells and meshes of their own, and each method has one cutoff for them and the slab. Atoms count as bonded within 1.22 times the sum of their covalent radii plus 0.1 Å, and hollows of different stacking aren't told apart.", "search": "The learned potential PET-MAD began 18 scans and 40 guesses with the bonds half made, and refined the lowest, which it also tried at 24 other places. Another learned potential climbed from 32 copies of the lowest tops. DFT tried 3 of the lowest paths, and a lower one may exist. Moves between sites and conformers are taken to be faster than the step. One calculator jumped between all these structures, which is the likely cause of any warning on its trajectory's energy.", "known_errors": ["Against 15 barriers of small molecules on Ru, Rh, Ir and NiAl, derived from measurements (three are those of functionals that match molecular beams, one of them RPBE), the mean absolute error was 0.41 eV (46% of the mean size) in rev-vdW-DF2, 0.50 (55%) in r²SCAN+rVV10, 0.35 (39%) in optB88-vdW and 0.16 (18%) in RPBE. On average rev-vdW-DF2 put the 7 from the gas 0.56 eV (77%) too low, the 5 splittings on the surface 0.29 eV (31%) too low and the 3 recombinations 0.28 eV (22%) too high. In rev-vdW-DF2, 29 differences between them of over 0.2 eV (0.87 on average) were 58% off, and 86% had the right sign. So rev-vdW-DF2 missed our pass mark (0.2 eV and 25%, with differences under 50% off and 85% right in sign). RPBE met it. Trends between faces are barely tested. No measured case had a halogen, a precursor or a large ligand, or was on Mo or a silicide.", "A random 162 steps were searched again on PET-MAD alone, about three times as hard and from another seed. In rev-vdW-DF2 its top was over 0.1 eV lower (about 14% of a typical barrier) in 24, and that much higher in 11. Only 10 of the lower ones were converged saddles that lead to the products, and those were at most 0.5 eV lower.", "As a test of the program alone, VASP made r²SCAN+rVV10 single points on the same structures for 1099 steps of smaller fragments without spin. Its barriers differed from our DFT code's by a mean 0.004 eV (0.6% of their mean size), and by at most 0.03."], "outcome": "The top is a saddle that was converged on DFT's forces, with a negative curvature along its mode. DFT relaxations from its two sides gave the structures before and after it. Those could stop at 0.05 eV/Å, so either may be a shelf and no true minimum.", "top_above_the_reactants_eV": {"rev-vdW-DF2": 0.71, "r²SCAN+rVV10": 1.05, "optB88-vdW": 0.7, "RPBE": 0.96, "range": "0.35 eV, 41% of their mean size (0.35 eV without RPBE)"}, "top_above_the_free_molecule_eV": {"rev-vdW-DF2": -1.15, "r²SCAN+rVV10": -1.24, "optB88-vdW": -1.35, "RPBE": 0.53, "range": "1.88 eV, 176% of their mean size (0.20 eV without RPBE)", "signs": "differ, but only by RPBE's"}, "reaction_energy_eV": {"rev-vdW-DF2": -0.6, "r²SCAN+rVV10": -0.6, "optB88-vdW": -0.68, "RPBE": -0.08, "range": "0.60 eV, 122% of their mean size (0.08 eV without RPBE)", "signs": "agree"}, "rates": {"about": "By transition-state theory, at kT/h over the highest in free energy of the top and the two sides, with no tunnelling, diffusion or count of equivalent paths. Where two fragments meet, a constant is per site, and is to be multiplied by both coverages. The adsorbate's atoms vibrate harmonically on a rigid slab, with imaginary modes and those under 50 cm⁻¹ raised to that, which understates the entropy of what is loosely bound.", "°C": [200, 300, 400], "forward": {"rev-vdW-DF2_zero_point_change_to_the_top_eV": -0.19, "rev-vdW-DF2_prefactor_over_the_top_at_300_°C_per_s": "2.8e+12", "log10_rate_constant_per_s": {"rev-vdW-DF2": [6.9, 7.9, 8.6], "r²SCAN+rVV10": [3.2, 4.8, 6.0], "optB88-vdW": [6.9, 7.9, 8.6], "RPBE": [4.1, 5.6, 6.7], "range": [3.7, 3.1, 2.6], "range_without_RPBE": [3.7, 3.1, 2.6]}}, "backward": {"rev-vdW-DF2_zero_point_change_to_the_top_eV": -0.06, "rev-vdW-DF2_prefactor_over_the_top_at_300_°C_per_s": "1.9e+13", "log10_rate_constant_per_s": {"rev-vdW-DF2": [-0.1, 2.3, 4.0], "r²SCAN+rVV10": [-3.8, -0.7, 1.4], "optB88-vdW": [-0.8, 1.7, 3.5], "RPBE": [2.8, 4.6, 6.0], "range": [6.6, 5.3, 4.6], "range_without_RPBE": [3.7, 3.0, 2.6]}}, "from_the_gas": {"about": "Of an ideal gas that is trapped at every collision, and then either leaves or takes this step, on 15 sites a nm².", "collisions_per_site_and_s_at_10_Pa": [5600.0, 5100.0, 4700.0], "log10_chance_per_collision": {"rev-vdW-DF2": [0.0, 0.0, 0.0], "r²SCAN+rVV10": [0.0, 0.0, 0.0], "optB88-vdW": [0.0, 0.0, 0.0], "RPBE": [-10.1, -9.3, -8.7], "range": [10.1, 9.3, 8.7], "range_without_RPBE": [0.0, 0.0, 0.0]}}}, "in_rev-vdW-DF2": {"apart": {"Hhfac*": "O to 1 Al (×2); C to 1 Cu", "H*": "H to 1 Al and 1 Cu", "hfac*": "O to 1 Al; C to 1 Cu; C to 1 Al; O to 2 Al; F to 1 Al"}, "along_the_path": {"before": {"eV_against_the_top_on_the_structures_mesh": -0.45, "parting_O6–H7_Å": 1.0, "bonded": "O to 1 Al (×2); C to 1 Cu; C to 1 Al"}, "top": {"eV_against_the_top_on_the_structures_mesh": 0.0, "parting_O6–H7_Å": 1.41, "bonded": "O to 1 Al (×2); C to 1 Cu; C to 1 Al"}, "after": {"eV_against_the_top_on_the_structures_mesh": -0.76, "parting_O6–H7_Å": 3.04, "bonded": "O to 1 Al (×2); C to 1 Cu; C to 1 Al; H to 1 Al and 1 Cu"}}, "at_the_top": {"bonds_to_the_slab_Å": {"O1–Al(s)": [1.82], "C3–Cu(s)": [2.29], "C5–Al(s)": [2.11], "O6–Al(s)": [1.87]}, "own_bonds_Å": {"O1–C2": 1.32, "C2–C3": 1.38, "C3–C5": 1.5, "C5–O6": 1.44, "C5–C8": 1.52, "C8–F9": 1.36, "C8–F10": 1.35, "C8–F11": 1.36, "C2–C12": 1.52, "C12–F13": 1.35, "C12–F14": 1.36, "C12–F15": 1.35}, "bader_charge_e": -2.23, "bader_charges_e": {"O1": -1.32, "C2": 0.63, "C3": -0.11, "C5": -0.01, "O6": -1.19, "C8": 1.71, "F9": -0.62, "F10": -0.65, "F11": -0.64, "C12": 1.73, "F13": -0.64, "F14": -0.66, "F15": -0.61}, "work_function_eV": {"clean": 4.58, "with_it": 4.96}, "d_band_centre_of_the_bonded_atoms_when_clean_eV": -3.3, "largest_move_of_a_slab_atom_Å": 0.86, "wavenumbers_cm-1": "1192i 40 43 54 55 70 80 133 145 155 180 225 253 282 325 358 364 395 472 486 505 514 571 572 610 640 667 692 734 786 837 856 900 960 1030 1053 1065 1090 1101 1129 1172 1239 1345 1538 3096", "structure_Å": "O1 0.00 0.00 1.47; C2 0.14 -1.23 1.94; C3 1.28 -1.99 1.89; H4 1.26 -2.95 2.41; C5 2.66 -1.47 1.58; O6 2.69 -0.05 1.37; H7 3.89 0.13 0.66; C8 3.55 -1.80 2.78; F9 3.03 -1.37 3.96; F10 4.78 -1.25 2.68; F11 3.70 -3.15 2.89; C12 -1.05 -1.72 2.76; F13 -1.10 -3.07 2.85; F14 -2.24 -1.30 2.24; F15 -0.98 -1.22 4.01; Al(s) 1.28 0.59 0.32; Cu(s) 0.54 -2.51 -0.20; Al(s) 3.20 -2.14 -0.34"}}, "notes": ["Whatever has over nine atoms other than H is in a wider cell than the rest. Each energy is taken against its own cell's clean slab.", "No barrier was sought between the gas and its adsorbed state."], "notes_on_the_results": {"doubts": ["hfac* moves an atom of the slab by 0.81 Å, so it doesn't simply lie on the face as that was cut.", "The top moves an atom of the slab by 0.86 Å, so it doesn't simply lie on the face as that was cut."]}, "run_times": ["a search for a fragment's poses with the learned potential PET-MAD (111 atoms): 1,653 s on 16 vCPUs (Intel Xeon).", "a search for a step's saddles with the learned potential PET-MAD (111 atoms): 958 s on 16 vCPUs (Intel Xeon).", "rev-vdW-DF2 search for a saddle and its ends in our DFT code, with the learned potential PET-MAD choosing the steps, 2 runs (111 atoms): 896 to 2,690 s each on 16 vCPUs (Intel Xeon).", "rev-vdW-DF2 relaxation of a slab in our DFT code (96 atoms): 142 s on 16 vCPUs (Intel Xeon).", "rev-vdW-DF2 single point on a slab in our DFT code, with a search for lower electronic states, 3 runs (96 to 111 atoms): 22 to 216 s each on 16 vCPUs (AMD EPYC, Intel Xeon).", "r²SCAN+rVV10 single point on a slab in our DFT code, with a search for lower electronic states, 2 runs (96 to 111 atoms): 81 to 202 s each on 16 vCPUs (AMD EPYC, Intel Xeon).", "optB88-vdW single point on a slab in our DFT code, with a search for lower electronic states, 2 runs (96 to 111 atoms): 50 to 64 s each on 16 vCPUs (AMD EPYC, Intel Xeon).", "RPBE single point on a slab in our DFT code, with a search for lower electronic states, 2 runs (96 to 111 atoms): 20 to 86 s each on 16 vCPUs (AMD EPYC, Intel Xeon).", "searches for saddles and their ends with a learned potential, and not DFT (111 atoms): 28 s on one shared H100.", "rev-vdW-DF2 force constants of an adsorbate by finite differences in our DFT code, 3 runs (111 atoms): 830 to 2,381 s each on 16 vCPUs (AMD EPYC, Intel Xeon)."]}